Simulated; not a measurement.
{"material": "amorphous Si₀.₆Zr₀.₄O₂ on Si", "family": "amorphous insulators on silicon, germanium and other cubic channels", "design": {"channel": "Si", "host": "Si", "guest": "Zr", "share": 0.4, "nitrogen": 0}, "what": "one cell of amorphous Si₀.₆Zr₀.₄O₂", "formula": "Zr14O70Si21", "method": "Quenched from the melt with the learned potential PET-MAD, which also gave the vibrations, and relaxed with its cell in r²SCAN (our DFT code). The gap with vibrations is from one snapshot, so its difference from the gap at rest is noisy. A gap is at Γ. It passes over one filled level for every 20 anions, and up to as many empty ones that are spread over fewer than ten atoms. The optical permittivity is from r²SCAN in VASP.", "check_against_measurements": {"summary": "This method failed its check, against internal photoemission from one group on 12 channels and photoemission from seven groups on silicon. Between channels, a change in the insulator's conduction edge over the channel's valence edge was 0.68 eV off (root mean square), where 0.5 was allowed and predicting no change gives 0.70. A change of insulator was 0.69 eV off for electrons, against 0.64, and 0.87 for holes, against 0.92. Without silica, both were about twice as far off as predicting no change. Against internal photoemission, the conduction edges of insulators other than silica lay 0.5 eV too low on silicon, on average, and 0.5 eV too high on germanium. Barriers for holes were 0.7 eV too high on average, and Al₂O₃'s and HfO₂'s on silicon 0.9 to 2.3 eV too high. Nine of the alloy channels weren't compared, SiGe among them. The channel's gap, which the barrier for electrons subtracts, is unchecked, as are the density, the permittivity and the bonds.", "properties": {}}, "caveats": ["By our own rule, a cell is partly crystallised if its cations' strongest Bragg peak is over half a perfect crystal's. Glassy ones have 0.15 to 0.4 of it, and some lie between.", "The hybrid's gaps of these glasses can miss those of real films by about 2 eV either way. Silica's is 9.9 eV against a measured 8.9 (Afanas'ev and Stesmans, 2000)."], "quench_ps": 13.8, "partly_crystallised": false, "density_g_cm3": 3.154, "optical_permittivity_zz": 2.789, "gap_ev": {"r2scan": 4.556, "hse06": 5.691, "dielectric_dependent_pbe0": 7.543, "dielectric_dependent_pbe0_with_vibrations": 7.607}, "cations": {"Si": {"anions_around": 4.0, "median_bond_angstrom": 1.618}, "Zr": {"anions_around": 5.643, "median_bond_angstrom": 2.061}}, "largest_force_left_ev_angstrom": 0.048, "structure_from_learned_potential": {"lattice_angstrom": [[11.611, 0.0, 0.0], [0.0, 11.611, 0.0], [0.0, 0.0, 11.611]], "sites_fractional": [["O", 0.472, 0.8733, 0.7456], ["O", 0.6366, 0.7446, 0.636], ["O", 0.0358, 0.8745, 0.8398], ["O", 0.5805, 0.4909, 0.246], ["O", 0.7036, 0.9373, 0.9867], ["O", 0.6592, 0.1166, 0.8296], ["O", 0.7002, 0.9074, 0.7665], ["Zr", 0.3664, 0.8245, 0.1279], ["Zr", 0.0894, 0.9646, 0.2309], ["O", 0.4653, 0.2681, 0.6523], ["Si", 0.7335, 0.4858, 0.8257], ["O", 0.3787, 0.5316, 0.0533], ["O", 0.3237, 0.9331, 0.5781], ["Zr", 0.7978, 0.8707, 0.3395], ["Zr", 0.1899, 0.5474, 0.4692], ["O", 0.7024, 0.737, 0.4075], ["Si", 0.5978, 0.8687, 0.6806], ["O", 0.1066, 0.1788, 0.5602], ["O", 0.0805, 0.807, 0.6292], ["O", 0.4698, 0.9482, 0.3832], ["Si", 0.8784, 0.5792, 0.0384], ["Si", 0.7282, 0.9993, 0.865], ["Si", 0.6349, 0.9203, 0.1049], ["O", 0.947, 0.6979, 0.0205], ["O", 0.1915, 0.4201, 0.125], ["O", 0.3132, 0.5407, 0.2769], ["Si", 0.0394, 0.6963, 0.2993], ["O", 0.8649, 0.024, 0.875], ["O", 0.8254, 0.5268, 0.9247], ["O", 0.0354, 0.2846, 0.0247], ["Si", 0.5485, 0.3728, 0.1832], ["O", 0.4071, 0.3526, 0.1882], ["O", 0.0839, 0.7291, 0.4315], ["O", 0.4637, 0.7106, 0.2214], ["Zr", 0.1926, 0.502, 0.7732], ["O", 0.942, 0.3306, 0.2842], ["Si", 0.9817, 0.0076, 0.8044], ["O", 0.2685, 0.2125, 0.9444], ["O", 0.9353, 0.127, 0.3875], ["Si", 0.0813, 0.4128, 0.0379], ["O", 0.5834, 0.3988, 0.0518], ["O", 0.6208, 0.2618, 0.2276], ["O", 0.3484, 0.5272, 0.5366], ["Zr", 0.1297, 0.1453, 0.0014], ["Si", 0.695, 0.1689, 0.1533], ["Si", 0.3214, 0.4594, 0.1573], ["Si", 0.4531, 0.2491, 0.5159], ["O", 0.5333, 0.1491, 0.4622], ["O", 0.2198, 0.3276, 0.6858], ["O", 0.8976, 0.6714, 0.5611], ["Zr", 0.6652, 0.6354, 0.2729], ["O", 0.6891, 0.8193, 0.1897], ["Si", 0.5726, 0.0155, 0.4527], ["Zr", 0.7262, 0.6178, 0.5675], ["O", 0.9024, 0.6985, 0.292], ["O", 0.693, 0.2059, 0.02], ["O", 0.3467, 0.444, 0.8211], ["O", 0.1132, 0.9591, 0.0524], ["O", 0.2807, 0.9286, 0.2314], ["O", 0.924, 0.8812, 0.4771], ["O", 0.074, 0.0984, 0.8504], ["O", 0.104, 0.7701, 0.2], ["Zr", 0.3097, 0.9038, 0.4143], ["Si", 0.9422, 0.1926, 0.2641], ["O", 0.2583, 0.758, 0.0199], ["O", 0.9286, 0.9274, 0.2405], ["O", 0.481, 0.3682, 0.446], ["O", 0.6967, 0.9958, 0.3926], ["O", 0.3539, 0.0745, 0.7565], ["O", 0.2484, 0.8729, 0.7746], ["Si", 0.9872, 0.7678, 0.5315], ["Zr", 0.0172, 0.047, 0.5108], ["O", 0.0677, 0.557, 0.3138], ["O", 0.8281, 0.1629, 0.1908], ["O", 0.9606, 0.0144, 0.6699], ["O", 0.5028, 0.6029, 0.4057], ["O", 0.5842, 0.9641, 0.5808], ["O", 0.1428, 0.9761, 0.4046], ["Zr", 0.9005, 0.4943, 0.2811], ["O", 0.1047, 0.466, 0.9121], ["O", 0.141, 0.6833, 0.8279], ["Si", 0.6455, 0.2408, 0.8937], ["O", 0.7686, 0.5269, 0.3819], ["Zr", 0.0932, 0.7885, 0.0046], ["O", 0.5084, 0.2813, 0.8827], ["O", 0.0586, 0.1377, 0.198], ["O", 0.9758, 0.4899, 0.0969], ["O", 0.503, 0.8945, 0.0661], ["O", 0.6092, 0.5454, 0.8564], ["Si", 0.3978, 0.6439, 0.3239], ["Si", 0.3543, 0.9429, 0.714], ["Zr", 0.4842, 0.4626, 0.931], ["Si", 0.2004, 0.2788, 0.552], ["O", 0.587, 0.5122, 0.5847], ["Si", 0.1308, 0.8025, 0.7573], ["O", 0.7816, 0.5275, 0.7047], ["O", 0.1323, 0.5606, 0.6241], ["O", 0.7892, 0.5701, 0.1493], ["O", 0.309, 0.7267, 0.3924], ["O", 0.3158, 0.2193, 0.4974], ["Si", 0.4809, 0.4965, 0.502], ["O", 0.6374, 0.0434, 0.1705], ["Zr", 0.3577, 0.243, 0.7867], ["O", 0.7198, 0.3451, 0.8383], ["O", 0.1596, 0.3822, 0.4674]]}, "structure_after_r2scan": {"lattice_angstrom": [[11.494, 0.276, -0.065], [0.276, 11.575, 0.231], [-0.065, 0.231, 11.832]], "sites_fractional": [["O", 0.4778, 0.8646, 0.7439], ["O", 0.6494, 0.74, 0.642], ["O", 0.0475, 0.8652, 0.8401], ["O", 0.5868, 0.492, 0.2404], ["O", 0.6965, 0.932, 0.988], ["O", 0.6693, 0.1178, 0.8325], ["O", 0.7021, 0.904, 0.7713], ["Zr", 0.3584, 0.8323, 0.1218], ["Zr", 0.0849, 0.9702, 0.2389], ["O", 0.4725, 0.267, 0.6567], ["Si", 0.7308, 0.4867, 0.8275], ["O", 0.3741, 0.5438, 0.0444], ["O", 0.3312, 0.9316, 0.5744], ["Zr", 0.7966, 0.8669, 0.3405], ["Zr", 0.1847, 0.5343, 0.4706], ["O", 0.696, 0.7364, 0.4077], ["Si", 0.605, 0.8636, 0.6834], ["O", 0.116, 0.162, 0.5624], ["O", 0.083, 0.8074, 0.6291], ["O", 0.4738, 0.9617, 0.3836], ["Si", 0.8683, 0.5884, 0.0376], ["Si", 0.7298, 0.9914, 0.868], ["Si", 0.6307, 0.9225, 0.1065], ["O", 0.936, 0.7061, 0.0168], ["O", 0.1903, 0.433, 0.1165], ["O", 0.307, 0.5546, 0.2652], ["Si", 0.0395, 0.6958, 0.3044], ["O", 0.8692, 0.0008, 0.882], ["O", 0.8098, 0.5375, 0.9297], ["O", 0.0388, 0.2903, 0.0269], ["Si", 0.5495, 0.3795, 0.1792], ["O", 0.4072, 0.3659, 0.1868], ["O", 0.0845, 0.7202, 0.4348], ["O", 0.4602, 0.7162, 0.2186], ["Zr", 0.1842, 0.4959, 0.7683], ["O", 0.9406, 0.3345, 0.2831], ["Si", 0.9831, 0.0003, 0.8054], ["O", 0.2687, 0.1975, 0.9392], ["O", 0.9364, 0.1309, 0.3928], ["Si", 0.0782, 0.42, 0.0334], ["O", 0.582, 0.4043, 0.0487], ["O", 0.6158, 0.2594, 0.2231], ["O", 0.3467, 0.5286, 0.5358], ["Zr", 0.1256, 0.1452, 0.9958], ["Si", 0.6958, 0.1684, 0.1542], ["Si", 0.3182, 0.4743, 0.1499], ["Si", 0.4601, 0.248, 0.5235], ["O", 0.5477, 0.153, 0.4707], ["O", 0.223, 0.3139, 0.6835], ["O", 0.9006, 0.6709, 0.564], ["Zr", 0.6566, 0.6407, 0.2749], ["O", 0.6835, 0.8179, 0.1932], ["Si", 0.5779, 0.0173, 0.4558], ["Zr", 0.7325, 0.6134, 0.5678], ["O", 0.9009, 0.7025, 0.2969], ["O", 0.6965, 0.2024, 0.0217], ["O", 0.3389, 0.4301, 0.8241], ["O", 0.0992, 0.9685, 0.0596], ["O", 0.2771, 0.9309, 0.2298], ["O", 0.9249, 0.8802, 0.477], ["O", 0.0663, 0.0956, 0.8507], ["O", 0.1011, 0.7713, 0.2057], ["Zr", 0.3165, 0.9097, 0.4132], ["Si", 0.9409, 0.1969, 0.2692], ["O", 0.2431, 0.7707, 0.0169], ["O", 0.9244, 0.9311, 0.2439], ["O", 0.4812, 0.3684, 0.4516], ["O", 0.7015, 0.9966, 0.3951], ["O", 0.3616, 0.0713, 0.7495], ["O", 0.2521, 0.8766, 0.7673], ["Si", 0.9912, 0.7643, 0.5346], ["Zr", 0.016, 0.0413, 0.516], ["O", 0.0687, 0.5548, 0.3141], ["O", 0.8285, 0.1671, 0.1963], ["O", 0.9567, 0.0128, 0.6736], ["O", 0.4984, 0.597, 0.3973], ["O", 0.5895, 0.9583, 0.5809], ["O", 0.1418, 0.9715, 0.4068], ["Zr", 0.9001, 0.4998, 0.2784], ["O", 0.0933, 0.4698, 0.906], ["O", 0.1718, 0.6681, 0.8002], ["Si", 0.6516, 0.24, 0.8958], ["O", 0.7716, 0.5287, 0.3811], ["Zr", 0.0771, 0.8037, 0.0203], ["O", 0.5123, 0.2813, 0.8852], ["O", 0.058, 0.1419, 0.2056], ["O", 0.9709, 0.4954, 0.0937], ["O", 0.4948, 0.9081, 0.0717], ["O", 0.5985, 0.5421, 0.8435], ["Si", 0.3914, 0.6488, 0.3186], ["Si", 0.3596, 0.9411, 0.7082], ["Zr", 0.4776, 0.4642, 0.9264], ["Si", 0.2048, 0.2644, 0.5552], ["O", 0.5897, 0.5151, 0.5795], ["Si", 0.1435, 0.7974, 0.754], ["O", 0.7863, 0.5218, 0.709], ["O", 0.1169, 0.543, 0.6156], ["O", 0.7854, 0.5837, 0.1509], ["O", 0.3109, 0.7364, 0.389], ["O", 0.3259, 0.2099, 0.5042], ["Si", 0.4813, 0.4964, 0.5013], ["O", 0.6444, 0.0414, 0.171], ["Zr", 0.3641, 0.2378, 0.7877], ["O", 0.7265, 0.345, 0.8455], ["O", 0.1613, 0.3693, 0.467]]}, "run_times": ["r²SCAN and HSE06 on the channel's crystal in our DFT code (8 atoms): 26 s on 16 vCPUs (Intel Xeon).", "melt, quench and vibrations of the glass with PET-MAD, 6 runs (105 atoms): 914 to 1,838 s each on 4 vCPUs (AMD EPYC, Intel Xeon).", "r²SCAN relaxation of the glass in our DFT code, 6 runs (105 atoms): 167 to 313 s each on 16 vCPUs (AMD EPYC).", "levels of the glass in our DFT code, once with HSE06 and twice with dielectric-dependent PBE0, 6 runs (105 atoms): 193 to 270 s each on 16 vCPUs (AMD EPYC).", "melt and quench of the insulator on the channel with PET-MAD, 10 runs (224 atoms): 1,053 to 1,274 s each on 16 vCPUs (AMD EPYC).", "r²SCAN relaxation of the stack in our DFT code, 10 runs (224 atoms): 107 to 397 s each on 16 vCPUs (AMD EPYC, Intel Xeon)."]}